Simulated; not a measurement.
{"formula": "Rb3Sr3IrO8", "space_group": "R-3m", "property": "Mössbauer parameters", "of": {"nucleus": "193Ir"}, "method": {"name": "r²SCAN", "program": "dft", "known_error": "These runs use the DFT code's usual PAW data, as the ground state did."}, "notes": ["The hyperfine field rests on the calculated magnetic order, leaves out its orbital and dipolar parts, which can be as large, and isn't given as a value. It has hardly been tested at this nucleus, and may be several times off.", "Spin–orbit coupling is left out, which can move the gradients at and beside Ir. In our tests it moved some heavy elements' by next to nothing, and Bi's in Bi₂Se₃ by over half.", "The gradients are those of the magnetic state, whose order, uneven filling of the orbitals or slight distortion can give a site a gradient or an asymmetry that the structure's symmetry forbids.", "The gradient at Ir depends on how its open d shell is filled, which spin–orbit coupling, left out here, can change. In our tests on four salts of Fe with nearly degenerate d orbitals, the splittings were mostly 1.6 to 3 times too large.", "The remaining notes are on the crystal's structure and ground state.", "Without a U, r²SCAN can turn an insulating oxide or halide with moments into a metal.", "The magnetic orders were compared without spin–orbit coupling, which is strong on Ir, and can change which is lowest.", "r²SCAN can give a metal moments that are too large, or that the real one lacks, and can choose the wrong order."], "caution": "The crystal's structure or ground state is in some doubt; see the notes after the results.", "structure": {"cell": {"a": 7.169, "c": 19.523}, "sites": [["Rb", "9d", 0.5, 0, 0.5], ["Sr", "9e", 0.5, 0, 0], ["Ir", "3a", 0, 0, 0], ["O", "6c", 0, 0, 0.2697], ["O", "18h", 0.1292, 0.8708, 0.0554]], "relaxed_in": "r²SCAN", "starting_structure": "a calculated one from the Alexandria database"}, "values": {"sites": {"Ir": {"isomer_shift_mm_per_s": 1.17, "quadrupole_splitting_mm_per_s": -0.24, "Vzz_1e21_V_per_m2": -1.57, "asymmetry": 0, "Vzz_axis": "along c", "contact_hyperfine_field_T": null}}}, "ground_state": {"method": "r²SCAN", "program": "dft", "energy_above_hull_meV_per_atom": 75, "magnetic_order": "ferromagnetic"}, "notes_on_the_results": {"notes": ["The parameters are for atoms at rest. Velocities are for the γ ray of 73 keV. The splitting has the sign of eQVzz, for the ground level's tabulated quadrupole moment Q of +751 mb (Stone, IAEA, INDC(NDS)-0833, 2021).", "At Ir the calculation gives a contact hyperfine field of −70.5 T, counted as positive along the crystal's net spin moment.", "By Löwdin's projections in the DFT code, Ir's d orbitals hold 6.49 electrons, and dxy + dx²−y² − (dxz + dyz)/2 − dz² is −0.07, with z along the axis of Vzz. These counts move charge from anions to cations, so they compare only between sites with like neighbours, and to about 0.03 electron. A positive imbalance makes Vzz more positive, but uneven p orbitals, which aren't counted, often outweigh it.", "The isomer shift is against Ir metal, from the density at the nucleus by a straight line that is fitted to the measured shifts of 7 sites. So few sites make the known error itself unsure, and five of them are complex ions, which we calculated in salts of our own choice.", "The remaining notes are on the crystal's structure and ground state.", "The Ir ions lie on a symmetry axis and, by a rough count from the net moment, may have their d level partly filled. Uniform strains that split it led to no clearly lower state, but no run started from a Jahn–Teller distortion that alternates from ion to ion. So r²SCAN could have missed a gap that needs such a distortion, or an order of the orbitals or charges.", "The ground state's Fermi level lies about 0.2 eV below a gap of about 0.5 eV, with 1 hole between them for every 15 atoms.", "Spin–orbit coupling takes the ground state's density of states at the Fermi level from 0.52 to 0.41 per eV per atom."]}, "run_times": {"this_property": ["r²SCAN single point with electric field gradients (15 atoms, 9×9×9 k-mesh, spin-polarised): 2.5 min on 4 vCPUs (Intel Xeon).", "r²SCAN single point with electric field gradients on a coarser k-mesh as a check (15 atoms, 7×7×7 k-mesh, spin-polarised): 51 s on 4 vCPUs (Intel Xeon).", "r²SCAN single point (15 atoms, 8×8×8 k-mesh, spin-polarised): 51 s on 16 vCPUs (Intel Xeon).", "Together these used 27 vCPU-minutes."]}}